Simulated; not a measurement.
{"formula": "Sr5MnFe4O10", "space_group": "Fmmm", "property": "electric field gradients and quadrupole couplings", "method": {"name": "r²SCAN+U (U = 1.7 eV on Mn and 2.5 eV on Fe)", "program": "dft", "known_error": "In our tests on 74 crystals, none a known magnet or with a U, 83 quadrupole couplings lay typically 10% from the measured ones, but small ones can be far off, and in four salts with nearly degenerate d orbitals Fe's Mössbauer splittings were mostly 1.6 to 3 times too large."}, "notes": ["The gradients are for atoms at rest. Vzz is the tensor's principal value of largest size. A coupling is the size of eQVzz/h, for the isotope's tabulated quadrupole moment Q (Stone, IAEA, INDC(NDS)-0833, 2021). A site's number counts its element's sites in the structure's order.", "The gradients are those of the magnetic state, whose order, uneven filling of the orbitals or slight distortion can give a site a gradient or an asymmetry that the structure's symmetry forbids. Where it makes a site's atoms differ, the largest is given. An NQR line leaves out the hyperfine field of that order, which would split it.", "The remaining notes are on the crystal's structure and ground state.", "In our tests on oxides, the gap in r²SCAN with a U missed measured ones by 0.5 eV on average, and was about as often too wide as too narrow.", "r²SCAN+U can choose the wrong magnetic order, or give one to a crystal that really has none."], "caution": "Some of these results are doubtful; see the notes after them.", "structure": {"cell": {"a": 6.904, "b": 8.031, "c": 39.998}, "sites": [["Sr", "8f", 0.25, 0.25, 0.25], ["Sr", "16j", 0.25, 0.25, 0.0498], ["Sr", "16j", 0.25, 0.25, 0.1499], ["Mn", "4a", 0, 0, 0], ["Mn", "4b", 0, 0, 0.5], ["Fe", "8i", 0, 0, 0.0999], ["Fe", "8i", 0, 0, 0.2], ["Fe", "8i", 0, 0, 0.3], ["Fe", "8i", 0, 0, 0.4], ["O", "8h", 0, 0.2383, 0], ["O", "8i", 0, 0, 0.0488], ["O", "8i", 0, 0, 0.1501], ["O", "8i", 0, 0, 0.25], ["O", "8i", 0, 0, 0.3502], ["O", "8i", 0, 0, 0.4492], ["O", "16m", 0, 0.2474, 0.1], ["O", "16m", 0, 0.2498, 0.3]], "relaxed_in": "r²SCAN+U (U = 1.7 eV on Mn and 2.5 eV on Fe)", "starting_structure": "a calculated one from the Materials Project"}, "values": {"sites": {"Sr1": {"Vzz_1e21_V_per_m2": -3.95, "asymmetry": 0.08, "isotope": "87Sr", "quadrupole_coupling_size_MHz": 29.2, "highest_NQR_line_MHz": 4.86}, "Sr2": {"Vzz_1e21_V_per_m2": -3.88, "asymmetry": 0.08, "isotope": "87Sr", "quadrupole_coupling_size_MHz": 28.6, "highest_NQR_line_MHz": 4.77}, "Sr3": {"Vzz_1e21_V_per_m2": -3.96, "asymmetry": 0.09, "isotope": "87Sr", "quadrupole_coupling_size_MHz": 29.2, "highest_NQR_line_MHz": 4.86}, "Mn1": {"Vzz_1e21_V_per_m2": -3.32, "asymmetry": 0.81, "Vzz_axis": "along b (towards a neighbouring O)", "isotope": "55Mn", "quadrupole_coupling_size_MHz": 26.5, "highest_NQR_line_MHz": 7.23}, "Mn2": {"Vzz_1e21_V_per_m2": 15.3, "asymmetry": 0.26, "Vzz_axis": "along a", "isotope": "55Mn", "quadrupole_coupling_size_MHz": 122, "highest_NQR_line_MHz": 36.1}, "Fe1": {"Vzz_1e21_V_per_m2": 3.28, "asymmetry": 0.86}, "Fe2": {"Vzz_1e21_V_per_m2": 3.87, "asymmetry": 0.15}, "Fe3": {"Vzz_1e21_V_per_m2": 3.8, "asymmetry": 0.0}, "Fe4": {"Vzz_1e21_V_per_m2": 3.79, "asymmetry": 0.74}, "O1": {"Vzz_1e21_V_per_m2": 5.79, "asymmetry": 0.98, "isotope": "17O", "quadrupole_coupling_size_MHz": 3.58, "highest_NQR_line_MHz": 0.951}, "O2": {"Vzz_1e21_V_per_m2": 6.54, "asymmetry": 0.92, "isotope": "17O", "quadrupole_coupling_size_MHz": 4.05, "highest_NQR_line_MHz": 1.09}, "O3": {"Vzz_1e21_V_per_m2": -5.41, "asymmetry": 0.81, "isotope": "17O", "quadrupole_coupling_size_MHz": 3.35, "highest_NQR_line_MHz": 0.914}, "O4": {"Vzz_1e21_V_per_m2": -5.32, "asymmetry": 0.82, "isotope": "17O", "quadrupole_coupling_size_MHz": 3.3, "highest_NQR_line_MHz": 0.899}, "O5": {"Vzz_1e21_V_per_m2": -5.26, "asymmetry": 0.83, "isotope": "17O", "quadrupole_coupling_size_MHz": 3.26, "highest_NQR_line_MHz": 0.886}, "O6": {"Vzz_1e21_V_per_m2": -4.79, "asymmetry": 0.82, "isotope": "17O", "quadrupole_coupling_size_MHz": 2.97, "highest_NQR_line_MHz": 0.808}, "O7": {"Vzz_1e21_V_per_m2": -5.35, "asymmetry": 0.85, "isotope": "17O", "quadrupole_coupling_size_MHz": 3.31, "highest_NQR_line_MHz": 0.898}, "O8": {"Vzz_1e21_V_per_m2": -5.36, "asymmetry": 0.83, "isotope": "17O", "quadrupole_coupling_size_MHz": 3.32, "highest_NQR_line_MHz": 0.902}}}, "ground_state": {"method": "r²SCAN+U", "program": "dft", "energy_above_hull_meV_per_atom": 42, "magnetic_order": "ferrimagnetic"}, "notes_on_the_results": {"notes": ["By Löwdin's projections, Mn1's d orbitals hold 5.33 electrons, and dxy + dx²−y² − (dxz + dyz)/2 − dz² is +0.35, with z along the axis of Vzz; Mn2's d orbitals hold 5.27 electrons, and dxy + dx²−y² − (dxz + dyz)/2 − dz² is +0.07, with z along the axis of Vzz. These counts move charge from anions to cations, so they compare only between sites with like neighbours, and to about 0.03 electron. A positive imbalance makes Vzz more positive, but uneven p orbitals, which aren't counted, often outweigh it.", "Where the asymmetry is near 1, Vzz's sign and axis say little.", "The remaining notes are on the crystal's structure and ground state.", "The lowest calculated mixture of competing phases rests on the fitted energy of Fe, with which that metal's compounds are usually off by 0.1 eV for each of its atoms, and seldom by over 0.3. Alloys and other metal-rich compounds of Fe are left out in r²SCAN+U, and one of them might lower the mixture.", "The electrons with a U may settle in several states, and this is the lowest that a search found in this cell."]}, "run_times": {"this_property": ["r²SCAN+U single point with electric field gradients (40 atoms, 96 k-points, spin-polarised): 99 s on 16 vCPUs (AMD EPYC).", "r²SCAN+U single point (40 atoms, 96 k-points, spin-polarised): 3.0 min on 16 vCPUs (AMD EPYC).", "Together these used 75 vCPU-minutes."]}}